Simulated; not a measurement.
{"formula": "LaMn2Si2B", "space_group": "P4/mmm", "property": "relaxed structure and formation energy", "method": {"name": "r²SCAN", "program": "dft", "known_error": "On magnetic metals in our tests, it missed measured formation enthalpies by 0.08 eV per atom and volumes by 2% on average. Its competing phases and elements may have used any of our builds. Put on one zero, their energies agreed within 0.13 meV per atom in nine of ten, but about one magnetic run in fifty ended in another state."}, "notes": ["A learned potential took the relaxation's first steps, and DFT finished it. No distortion of lower symmetry was looked for, except any that an order of spins or orbitals brings, so the crystal may be unstable against one.", "The hull is built from a list of measured and predicted phases of these elements, in the same method. Most of those were relaxed by a learned potential and then loosely by DFT, which in a few left the potential's cell as it was.", "In our tests the cohesive energies of 22 transition metals missed by 0.4 eV per atom on average, and a compound carries its elements' errors in proportion.", "The states at the Fermi level are averaged over about 0.1 eV.", "Our list of phases has no other structure of this formula, so none was compared.", "r²SCAN can give a metal moments that are too large, or that the real one lacks, and can choose the wrong order."], "caution": "Some of these results are doubtful; see the notes after them.", "structure": {"cell": {"a": 4.126, "c": 5.529}, "sites": [["La", "1a", 0, 0, 0], ["Mn", "2e", 0, 0.5, 0.5], ["Si", "2h", 0.5, 0.5, 0.2282], ["B", "1b", 0, 0, 0.5]], "relaxed_in": "r²SCAN", "before_relaxation": {"source": "a calculated one, made by putting other elements into a structure from the Materials Project or the Crystallography Open Database and relaxing it with the learned potential PET-OMat", "space_group": "P4/mmm", "cell": {"a": 4, "c": 5.423}, "sites": [["La", "1a", 0, 0, 0], ["Mn", "2e", 0, 0.5, 0.5], ["Si", "2h", 0.5, 0.5, 0.2506], ["B", "1b", 0, 0, 0.5]]}}, "values": {"formation_energy_eV_per_atom": -0.486, "energy_above_hull_meV_per_atom": 111, "cohesive_energy_eV_per_atom": 4.81, "band_gap_eV": 0.0, "states_at_fermi_level_per_eV_per_atom": 0.3, "unenhanced_sommerfeld_coefficient_mJ_per_K2_per_mol_of_atoms": 0.7, "density_g_per_cm3": 5.57, "volume_Å3_per_atom": 15.68, "magnetic_order": "ferromagnetic", "kind_of_order_is_decided_in_this_method": false, "net_moment_μB_per_formula_unit": 5.38, "dimensions_of_bonding": 3, "is_polar": false, "nearest_neighbours_Å": {"Mn–B": 2.06, "Si–Si": 2.52, "La–B": 2.76}, "neighbours": {"La": "2 B at 2.76 Å (180° apart), 8 Si at 3.18 Å and 8 Mn at 3.45 Å", "Mn": "2 B at 2.06 Å (180° apart), 4 Si at 2.55 Å, 4 Mn at 2.92 Å and 4 La at 3.45 Å", "Si": "1 Si at 2.52 Å, 4 Mn at 2.55 Å and 4 La at 3.18 Å [1 more Si at 3.01 Å]", "B": "4 Mn at 2.06 Å and 2 La at 2.76 Å [BMn₄La₂ octahedron]"}, "lowest_mixture_of_other_formulas": [{"formula": "LaMn2Si2", "space_group": "I4/mmm", "share_of_atoms": 0.509, "formation_energy_eV_per_atom": -0.631, "structure_is_from": "the Materials Project"}, {"formula": "LaB6", "space_group": "Pm-3m", "share_of_atoms": 0.194, "formation_energy_eV_per_atom": -0.628, "structure_is_from": "the Materials Project"}, {"formula": "Mn5Si3", "space_group": "P6_3/mcm", "share_of_atoms": 0.148, "formation_energy_eV_per_atom": -0.378, "structure_is_from": "the Materials Project"}, {"formula": "LaMnSi2", "space_group": "Cmcm", "share_of_atoms": 0.148, "formation_energy_eV_per_atom": -0.658, "structure_is_from": "the Materials Project"}], "energy_above_that_mixture_meV_per_atom": 111}, "notes_on_the_results": {"notes": ["The formation energy is relative to double hcp La, antiferromagnetic δ-Mn (lower in r²SCAN than its usual form), diamond Si and α-rhombohedral B.", "The magnetic order is undecided, since the lowest states are too close to rank with confidence."]}, "run_times": {"relaxation_and_ground_state": ["The learned potential PET-OMat, first guess at the structure, which DFT may not use (6 atoms): 8 s on 4 vCPUs (AMD EPYC).", "r²SCAN single point, 23 runs: from 5 s (6 atoms, 500 k-points, spin-polarised, light settings) to 49 s (12 atoms, 486 k-points, spin-polarised) on 4 vCPUs, summing to 5.3 min.", "r²SCAN single point, 7 runs (spin-polarised, light settings): from 5 s (12 atoms, 250 k-points) to 14 s (24 atoms, 128 k-points) on 16 vCPUs (AMD EPYC), summing to 63 s.", "r²SCAN relaxation, 2 runs (spin-polarised, 6 steps): 11 s (6 atoms, 490 k-points) and 47 s (12 atoms, 196 k-points) on 4 vCPUs.", "r²SCAN relaxation, 3 runs (spin-polarised): from 11 s (6 atoms, 392 k-points, 7 steps) to 18 s (12 atoms, 250 k-points, 6 steps) on 16 vCPUs (AMD EPYC), summing to 41 s.", "r²SCAN single point (6 atoms, 490 k-points, spin-polarised, light settings): 17 s on 4 vCPUs (Intel Xeon 6975P-C).", "r²SCAN single point with band energies (6 atoms, 864 k-points, bands at 205 k-points, spin-polarised): 15 s on 4 vCPUs (Intel Xeon 6975P-C).", "Together these used 56 vCPU-minutes."]}}